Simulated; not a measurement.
{"formula": "Co3Ir", "space_group": "I4/mmm", "property": "relaxed structure and formation energy", "method": {"name": "r²SCAN", "program": "dft", "known_error": "On magnetic metals in our tests, it missed measured formation enthalpies by 0.08 eV per atom and volumes by 2% on average. Its competing phases and elements may have used any of our builds. Put on one zero, their energies agreed within 0.13 meV per atom in nine of ten, but about one magnetic run in fifty ended in another state."}, "notes": ["A learned potential took the relaxation's first steps, and DFT finished it. No distortion of lower symmetry was looked for, except any that an order of spins or orbitals brings, so the crystal may be unstable against one.", "The values with spin–orbit coupling rest on a further run, with no atom moved and the spins started along c. All the others leave it out.", "The hull is built from a list of measured and predicted phases of these elements, in the same method. Most of those were relaxed by a learned potential and then loosely by DFT, which in a few left the potential's cell as it was.", "In our tests the cohesive energies of 22 transition metals missed by 0.4 eV per atom on average, and a compound carries its elements' errors in proportion.", "The states at the Fermi level are averaged over about 0.1 eV.", "A label such as Co1 counts that element's sites, in the structure's order.", "The formation energy is relative to ferromagnetic fcc Co (lower in r²SCAN than its usual form) and fcc Ir.", "r²SCAN puts the magnetic metals Cr, Fe and Co too low in energy beside many of their compounds, so one that has been made can seem unstable, most of all where that element is among its competing phases. In our tests, the formation energies of CoSb, Co₂P, Zr₂Co, HfCo₂, FeGe, FeSi and Cr₃Si lay about 0.1 to 0.2 eV per atom above measured ones, but those of Pt's alloys with Cr or Fe (CrPt₃, FePt, FePt₃ and Fe₃Pt) lay about as far below.", "The magnetic orders were compared without spin–orbit coupling, which is strong on Ir, and can change which is lowest.", "r²SCAN can give a metal moments that are too large, or that the real one lacks, and can choose the wrong order."], "structure": {"cell": {"a": 3.644, "c": 14.468}, "sites": [["Co", "4c", 0, 0.5, 0], ["Co", "4d", 0, 0.5, 0.25], ["Co", "4e", 0, 0, 0.124], ["Ir", "4e", 0, 0, 0.3742]], "relaxed_in": "r²SCAN", "before_relaxation": {"source": "a calculated one from the Alexandria database", "space_group": "I4/mmm", "cell": {"a": 3.62, "c": 14.546}, "sites": [["Co", "4c", 0, 0.5, 0], ["Co", "4d", 0, 0.5, 0.25], ["Co", "4e", 0, 0, 0.1248], ["Ir", "4e", 0, 0, 0.3749]]}}, "values": {"formation_energy_eV_per_atom": 0.018, "energy_above_hull_meV_per_atom": 18, "cohesive_energy_eV_per_atom": 5.31, "band_gap_eV": 0.0, "states_at_fermi_level_per_eV_per_atom": 0.73, "unenhanced_sommerfeld_coefficient_mJ_per_K2_per_mol_of_atoms": 1.71, "density_g_per_cm3": 12.76, "volume_Å3_per_atom": 12.01, "magnetic_order": "ferromagnetic", "kind_of_order_is_decided_in_this_method": true, "net_moment_μB_per_formula_unit": 6.82, "formation_energy_with_spin_orbit_eV_per_atom": 0.018, "band_gap_with_spin_orbit_eV": 0.0, "states_at_fermi_level_with_spin_orbit_per_eV_per_atom": 0.75, "dimensions_of_bonding": 3, "is_polar": false, "nearest_neighbours_Å": {"Co–Co": 2.56, "Co–Ir": 2.56}, "neighbours": {"Co1": "8 Co (4 at 2.56 and 4 at 2.58 Å) and 4 Ir at 2.58 Å [cuboctahedron]", "Co2": "4 Ir at 2.56 Å and 8 Co at 2.58 Å [cuboctahedron]", "Co3": "8 Co (4 at 2.56 and 4 at 2.58 Å) and 4 Ir at 2.58 Å [cuboctahedron]", "Ir": "12 Co (4 at 2.56 and 8 at 2.58 Å) [cuboctahedron]"}, "shortest_distances_of_other_pairs_Å": {"Ir–Ir": 3.64}, "lowest_mixture_of_other_formulas": [{"formula": "Co", "share_of_atoms": 0.75}, {"formula": "Ir", "share_of_atoms": 0.25}], "energy_above_that_mixture_meV_per_atom": 18}, "notes_on_the_results": {"notes": ["Another structure of this formula, one built by analogy with a form of Mn₃Ir, in space group P6_3/mmc, lies 2 meV per atom below the crystal, which counts as a tie, and its volume is about 2% smaller."]}, "run_times": {"relaxation_and_ground_state": ["The learned potential PET-OMat, first guess at the structure, which DFT may not use (8 atoms): 12 s on 4 vCPUs (AMD EPYC).", "r²SCAN single point, 12 runs (8 atoms): from 7 s (512 k-points, light settings) to 59 s (512 k-points, spin-polarised, light settings) on 4 vCPUs (Intel Xeon), summing to 5.8 min.", "r²SCAN single point, 12 runs (16 atoms, 256 k-points, spin-polarised, light settings): 15 to 45 s each on 16 vCPUs (Intel Xeon), summing to 5.8 min.", "r²SCAN relaxation, 2 runs (8 atoms, spin-polarised, 6 steps): 10 s (512 k-points) and 14 s (400 k-points) on 16 vCPUs (Intel Xeon).", "r²SCAN single point, 2 runs (8 atoms, 512 k-points, spin-polarised, light settings): 46 to 47 s each on 4 vCPUs (Intel Xeon).", "r²SCAN relaxation (8 atoms, 400 k-points, spin-polarised, 9 steps): 2.0 min on 16 vCPUs (Intel Xeon).", "r²SCAN single point with band energies (8 atoms, 1,125 k-points, bands at 223 k-points, spin-polarised): 21 s on 16 vCPUs (Intel Xeon).", "r²SCAN single point with density of states (8 atoms, 243 k-points, 1,944-point k-mesh for the density of states, spin-polarised): 18 s on 16 vCPUs (Intel Xeon).", "r²SCAN+SOC single point with density of states (8 atoms, 243 k-points, 1,944-point k-mesh for the density of states): 37 s on 16 vCPUs (Intel Xeon).", "Together these used 3.0 vCPU-hours."]}}